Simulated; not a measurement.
{"formula": "LaCu7O12", "space_group": "Im-3", "property": "dielectric response", "method": {"name": "r²SCAN finite displacements for the vibrations and the Born charges, by forces and Berry phases, and PBEsol+U (U = 7 eV on Cu) perturbation theory for the electronic permittivity, at 0 K, in its magnetic order", "program": "dft", "known_error": "In our tests on magnetic insulators, nearly all with a U, PBEsol's electronic permittivity on its own structures was typically 17% above the measured one (17 crystals, whose mean errors ran from 5 to 40%), and in CrN, where it stood in as it does here, both permittivities were about 35% above those of one measured film."}, "notes": ["The indices and the reflectance, at normal incidence, hold well below the gap and above the vibrations, and the polarisability is by Clausius and Mossotti's relation.", "Tensors have x along a and y in the plane of a and b, and a Born tensor is that of the atom at its site's listed position, with a row for each direction of the field. An element's sites are numbered in the structure's order.", "The listed frequencies are harmonic, at Γ and transverse, with each degenerate set given once. Stability away from Γ wasn't calculated.", "The remaining notes are on the crystal's structure and ground state.", "r²SCAN can choose the wrong magnetic order, or give one to a crystal that really has none."], "caution": "Some of these results are doubtful; see the notes after them.", "structure": {"cell": {"a": 7.291}, "sites": [["La", "2a", 0, 0, 0], ["Cu", "6b", 0, 0.5, 0.5], ["Cu", "8c", 0.25, 0.25, 0.25], ["O", "24g", 0, 0.1723, 0.3132]], "relaxed_in": "r²SCAN", "starting_structure": "a calculated one from the Alexandria database"}, "values": {"static_permittivity": 51.2, "electronic_permittivity": 44.7, "ionic_permittivity": 6.52, "refractive_index": 6.68, "principal_refractive_indices": [6.682, 6.682, 6.682], "birefringence": 0.0, "reflectance_below_the_gap": 0.547, "electronic_polarisability_Å3_per_formula_unit": 43.3, "static_permittivity_tensor": [[51.2, 0, 0], [0, 51.2, 0], [0, 0, 51.2]], "electronic_permittivity_tensor": [[44.7, 0, 0], [0, 44.7, 0], [0, 0, 44.7]], "born_charges_e": [{"site": "La", "mean": 4.14}, {"site": "Cu1", "mean": 1.75, "tensor": [[3.79, 0, 0], [0, -0.2, 0], [0, 0, 1.67]]}, {"site": "Cu2", "mean": 3.6, "tensor": [[3.6, 0.35, -0.45], [-0.45, 3.6, 0.35], [0.35, -0.45, 3.6]]}, {"site": "O", "mean": -1.98, "tensor": [[-2.84, 0, 0], [0, -1.22, 0.34], [0, 0.75, -1.89]]}], "infrared_active_frequencies_cm-1": [142, 160, 190, 251, 303, 305, 362, 395, 534, 594, 609], "permittivity_that_each_adds": [1.18, 0.03, 0.08, 0.43, 0.37, 0.36, 0.26, 0.47, 3.3, 0.02, 0.03], "other_optical_frequencies_cm-1": [196, 211, 252, 367, 395, 452, 457, 526, 536, 537, 548, 585], "highest_polar_longitudinal_frequency_cm-1": 609}, "ground_state": {"method": "r²SCAN", "program": "dft", "energy_above_hull_meV_per_atom": 4, "magnetic_order": "antiferromagnetic"}, "notes_on_the_results": {"notes": ["Perturbation theory here doesn't take r²SCAN with spin, so the electronic permittivity is PBEsol+U's, on the same structure. HSE06 gave no electronic permittivity. The response to a field didn't converge with the k-points of our usual mesh, and no finer one was run. So PBEsol stood in for HSE06, with a U of 7 eV on Cu. In our tests PBEsol+U's value was 8 to 34% above HSE06's in seven magnets, and 81% in one with a narrow gap, so it doesn't compare well with another crystal's in HSE06.", "Of the 6.52 that the ions add to the mean permittivity, 3.30 comes from the vibration at 534 cm⁻¹ (kinetic energy 83% O and 17% Cu) and 1.18 from that at 142 cm⁻¹ (62% La and 35% Cu). The polar vibrations' mean frequency, weighted by what each adds and taken over inverse squares, is 265 cm⁻¹.", "The lowest optical vibration's kinetic energy is 62% La and 35% Cu, and the highest one's 87% O and 13% Cu.", "With so narrow a gap the electronic permittivity can be far off.", "Whether it has a gap depends on its magnetic state, since it is a metal in at least one other that was tried.", "The structure's symmetry forbids piezoelectricity.", "A comparison in PBEsol, with a U of 7 eV on Cu, on the crystal relaxed again, gave no result. The response to a field would need more k-points than we allow for this cell. That relaxation, and any run in PBEsol with phonons or Berry phases, count in this record's times, but not in its values.", "The remaining notes are on the crystal's structure and ground state.", "Without a U, the gap in r²SCAN of a compound with moments on an open d shell can be several times too narrow."]}, "run_times": {"this_property": ["r²SCAN finite-difference Γ-point phonons with their ground state (40 atoms, 5×5×5 k-mesh, spin-polarised): 40 min on 16 vCPUs (AMD EPYC).", "r²SCAN single point with Berry-phase polarisation, 9 runs (40 atoms, 5×5×5 k-mesh, spin-polarised): 1.9 to 11 min each on 16 vCPUs (AMD EPYC), summing to 77 min.", "HSE06 single point (40 atoms, 3×3×3 k-mesh, spin-polarised): 98 s on 16 vCPUs (AMD EPYC).", "HSE06 DFPT permittivity and Born charges with their ground state (40 atoms, 3×3×3 k-mesh, spin-polarised): 27 min on 32 vCPUs (AMD EPYC).", "PBEsol+U single point, 6 runs (40 atoms, 32 k-points, spin-polarised): 25 to 83 s each on 4 vCPUs (AMD EPYC), summing to 6.3 min.", "PBEsol+U single point, 3 runs (40 atoms, spin-polarised): from 14 s (5×5×5 k-mesh) to 18 s (128 k-points) on 16 vCPUs (AMD EPYC), summing to 49 s.", "PBEsol+U search for the lowest filling of the orbitals (40 atoms, 2×2×2 k-mesh, spin-polarised, light settings): 66 s on 4 vCPUs (AMD EPYC).", "PBEsol+U single point with band energies, 6 runs (40 atoms, 5×5×5 k-mesh, spin-polarised): from 22 s (bands at 19 k-points) to 33 s (bands at 37 k-points) on 16 vCPUs (AMD EPYC), summing to 2.6 min.", "PBEsol+U DFPT permittivity and Born charges with their ground state (40 atoms, 5×5×5 k-mesh, 10×10×10 k-mesh for the field's response in a reduced basis, spin-polarised): 8.3 min on 32 vCPUs (AMD EPYC).", "PBEsol+U relaxation (40 atoms, 54 k-points, spin-polarised, 5 steps): 22 s on 16 vCPUs (AMD EPYC).", "PBEsol+U DFPT Γ-point phonons, permittivity and Born charges with their ground state (40 atoms, 5×5×5 k-mesh, spin-polarised): 3.7 h on 32 vCPUs (AMD EPYC).", "Together these used 171 vCPU-hours."]}}